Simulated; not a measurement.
{"formula": "ZnO", "crystal": "ZnO", "space_group": "P6_3mc", "property": "how much a point defect lowers the lattice thermal conductivity", "of": {"defect": "P on O's site", "site": "2b (0.3333, 0.6667, 0.3793)", "charge": 0, "unpaired_electrons": 1, "guest's_distance_from_that_site_in_r²SCAN_Å": 0.04, "masses_amu": {"P": 31.0, "O": 16.0}, "1e20_per_cm3_as_percent_of_the_atoms": 0.12}, "series": ["Defects on O's site in ZnO, at a charge of 0, as scatterers of heat", "P on O's site in ZnO, at each charge, as a scatterer of heat", "P on O's site in different crystals, at a charge of 0, as a scatterer of heat"], "method": {"programs": "VASP 6.6.1 for the forces, phono3py 4.13 for three-phonon scattering and the Boltzmann equation, FourPhonon 1.3 for four-phonon scattering, and our own scripts for the sum over the three lowest branches, isotope scattering (by Tamura's formula), relaxations, force constants and T-matrix", "steps": ["The defect's spin and starting structure were taken from a separate search of ours in VASP, among several structures.", "It was relaxed in r²SCAN in supercells of 72 and 192 sites, and from r²SCAN's structure in HSE06 and in PBEsol in 72, each at that method's own lattice constants, with its spin held. Since one k-point can distort a defect in the small supercell, r²SCAN relaxed it there with 3 symmetric ones, and the force that one alone then leaves was taken out of the other two methods' relaxations. Its distances and stretching constants are given for the large supercell in r²SCAN, and for the small one in the other two. ", "In each of those, force constants were calculated for the guest and its first neighbours, and for any far-moved or spin-bearing atoms and their neighbours, by moves of ±0.02 Å, with symmetry used for equivalent atoms. In r²SCAN's small supercell that was done for the nearest 18 atoms, out to about the second neighbours, and every method takes the outer ones' part from there. HSE06 and PBEsol take the change from the small supercell to the large one from r²SCAN. Further out, to about 9 Å, the change in the force constants comes from the defect's strain and the pure crystal's third-order constants.", "Each phonon's rate of scattering is the T-matrix's, which holds to all orders for one defect in an endless crystal (after Mingo and others, 2010). It's averaged over the defect's orientations, multiplied by the concentration, and added to the phonon's other rates. A rate that is given for a frequency is a weighted mean over the phonons within about 12% of it, each scaled to it as the fourth power (or within about 20% and as the square, for the pure crystal's). So near a sharp resonance it can be far from the rate at that very frequency. Mass and bonds interfere, so their separate parts don't add up to the whole. A resonance here is a frequency at which one scattering channel's phase shift rises through an odd multiple of π/2, where that channel scatters as strongly as it can. It may be sharp or very broad, and is counted only if the shift goes on by at least 0.1π before it falls back. The shifts are found with the crystal's spectrum smoothed over about 0.2% of its highest frequency, so a resonance that needs a sharper feature of that spectrum, such as a flat band's edge, isn't counted. In 200 tests on coarser grids of frequencies and wavevectors, 96% gave the same result within 3%. In the others the lowest resonance moved by up to 60%, or was found on only one grid.", "The pure crystal was relaxed in each method, at 0 K and with no thermal expansion. HSE06's was relaxed in r²SCAN with the hybrid's change in the forces and stress added, as found in a supercell of 72 atoms.", "Its harmonic force constants come from moving each atom by ±0.02 Å, in r²SCAN in a supercell of 192 atoms. HSE06's and PBEsol's are those, plus the method's own difference from r²SCAN in 72 atoms. Each supercell has one k-point, away from Γ, and a cutoff of 420 eV. The dipoles' long-range part has VASP's Born charges in PBEsol, and the electronic permittivity in r²SCAN from our DFT code. It's multiplied by 1.09 in HSE06 and 0.88 in PBEsol, as fitted to their distant force constants.", "Its third- and fourth-order constants were fitted to the forces in small, randomly shaken supercells, in r²SCAN and in PBEsol. HSE06 has no fit of its own. It takes r²SCAN's, with the third order multiplied by 0.94, the ratio of the two methods' cubic forces in one shaken supercell.", "The conductivity is the lattice's alone, with three-phonon, four-phonon and natural isotope scattering, and is a mean over directions unless one is named. Relaxation times were summed over a mesh of 10,625 wavevectors, except in the three lowest branches, which our own script summed over 6,000 distinct ones that crowd towards Γ. There the three- and four-phonon rates are interpolated, with the three-phonon ones near Γ calculated on meshes two and four times as fine. For longer waves than were calculated, both are taken to fall as the square of the frequency. What the full solution of the Boltzmann equation adds to the relaxation times' result was taken from a mesh of 2,025 wavevectors, and the tunnelling between branches was added."], "known_error": "This method missed our pass mark against measurements at 300 K. For 11 impurities that give few free carriers, r²SCAN's added thermal resistivity is typically off by a factor of 1.6, either way, where the mark was 1.5. The worst three are off by 2.5 to 3, and the conductivity itself typically by 22%. Of 21 pairs of their samples that differ clearly, 15 are in the right order. A twelfth impurity gave no result. No oxide is in that check. The change in the force constants is cut off beyond the nearest atoms, in every method alike. Against r²SCAN's own forces for a frozen sound wave, on ten dopants, that put the bonds' part of the scattering off by about 10% in the middle of the acoustic band, and by a typical factor of 1.5 (2.7 at worst) at the lowest frequencies tested, either way. Against published calculations of 12 defects, r²SCAN's added resistivity is within 40% for nine. For three shallow dopants it's about two to four times smaller than theirs, which we haven't explained."}, "results": {"r²SCAN": {"mean_conductivity_at_300_K_W_per_m_K": {"pure": 45.6, "1e17 per cm³": 45.5, "1e18 per cm³": 45.1, "1e19 per cm³": 41.1, "1e20 per cm³": 26.4, "1e21 per cm³": 9.5}, "defects_per_cm3_that_lower_it_by": {"a tenth": 1e+19, "half": 1.5e+20}, "with_1e20_defects_per_cm3": {"fall_at_300_K_percent": 42, "added_thermal_resistivity_at_300_K_m_K_per_kW": 16, "conductivity_at_300_K_with_part_of_the_scattering_W_per_m_K": {"the change of mass alone": 45.2, "the change of the bonds alone": 27.0}, "other_conductivities_W_per_m_K": {"across c, at 300 K": {"pure": 44.1, "with_defects": 25.5}, "along c, at 300 K": {"pure": 48.6, "with_defects": 28.3}, "at 200 K": {"pure": 77.9, "with_defects": 36.2}, "at 400 K": {"pure": 31.5, "with_defects": 20.7}, "at 600 K": {"pure": 18.9, "with_defects": 14.2}, "with boundaries that limit free paths to 20 nm, at 300 K": {"pure": 11.0, "with_defects": 8.92}, "with boundaries that limit free paths to 100 nm, at 300 K": {"pure": 22.2, "with_defects": 15.1}, "with boundaries that limit free paths to 1000 nm, at 300 K": {"pure": 36.3, "with_defects": 21.3}}, "below_which_half_of_the_heat_is_carried_by_relaxation_times_at_300_K": {"frequency_THz": {"pure": 2.4}, "free_path_nm": {"pure": 98}}, "mean_scattering_rates_of_phonons_at_300_K_per_ns": {"1.5 THz": {"by_their_mass_alone": 0.044, "in_the_pure_crystal": 14}, "2 THz": {"by_their_mass_alone": 0.15, "in_the_pure_crystal": 22}, "3 THz": {"by_their_mass_alone": 1.1}, "4 THz": {"by_their_mass_alone": 0.86, "in_the_pure_crystal": 120}}}, "lowest_resonance": {"frequency_THz": 2.3}, "the_guest's_neighbours": [{"to": "2 Zn", "stretching_constant_eV_per_Å2": 6.7}, {"to": "1 Zn", "stretching_constant_eV_per_Å2": 7.3}, {"to": "1 Zn", "distance_Å": 2.26, "stretching_constant_eV_per_Å2": 5.4}], "O's_neighbours_in_the_pure_crystal": [{"to": "3 Zn", "distance_Å": 1.97, "stretching_constant_eV_per_Å2": 6.0}, {"to": "1 Zn", "distance_Å": 1.98, "stretching_constant_eV_per_Å2": 5.6}], "principal_stiffnesses_against_moving_that_atom_alone_eV_per_Å2": {"P": [10.9, 12.8, 13.3], "O in the pure crystal": [12.5, 13.2, 13.2]}}, "HSE06": {"mean_conductivity_at_300_K_W_per_m_K": {"pure": 51.5, "1e17 per cm³": 51.5, "1e18 per cm³": 50.7, "1e19 per cm³": 45.0, "1e20 per cm³": 27.4, "1e21 per cm³": 9.77}, "defects_per_cm3_that_lower_it_by": {"a tenth": 7.5e+18, "half": 1.2e+20}, "with_1e20_defects_per_cm3": {"fall_at_300_K_percent": 47, "added_thermal_resistivity_at_300_K_m_K_per_kW": 17, "conductivity_at_300_K_with_part_of_the_scattering_W_per_m_K": {"the change of mass alone": 51.1, "the change of the bonds alone": 27.9}, "other_conductivities_W_per_m_K": {"across c, at 300 K": {"pure": 50.4, "with_defects": 26.2}, "along c, at 300 K": {"pure": 53.7, "with_defects": 29.7}, "at 200 K": {"pure": 88.8, "with_defects": 37.6}, "at 400 K": {"pure": 35.4, "with_defects": 21.5}, "at 600 K": {"pure": 21.1, "with_defects": 14.9}, "with boundaries that limit free paths to 20 nm, at 300 K": {"pure": 11.0, "with_defects": 8.66}, "with boundaries that limit free paths to 100 nm, at 300 K": {"pure": 22.6, "with_defects": 14.6}, "with boundaries that limit free paths to 1000 nm, at 300 K": {"pure": 39.1, "with_defects": 20.9}}, "below_which_half_of_the_heat_is_carried_by_relaxation_times_at_300_K": {"frequency_THz": {"pure": 2.3}, "free_path_nm": {"pure": 140}}, "mean_scattering_rates_of_phonons_at_300_K_per_ns": {"1.5 THz": {"by_their_mass_alone": 0.039, "in_the_pure_crystal": 11}, "2 THz": {"by_their_mass_alone": 0.12}, "3 THz": {"by_their_mass_alone": 1.0, "in_the_pure_crystal": 66}, "4 THz": {"by_their_mass_alone": 0.85, "in_the_pure_crystal": 130}}}, "lowest_resonance": {"frequency_THz": 2.4}, "the_guest's_neighbours": [{"to": "2 Zn", "stretching_constant_eV_per_Å2": 7.0}, {"to": "1 Zn", "distance_Å": 2.25, "stretching_constant_eV_per_Å2": 7.9}, {"to": "1 Zn", "distance_Å": 2.31, "stretching_constant_eV_per_Å2": 4.6}], "O's_neighbours_in_the_pure_crystal": [{"to": "3 Zn", "distance_Å": 1.98, "stretching_constant_eV_per_Å2": 5.6}, {"to": "1 Zn", "distance_Å": 1.99, "stretching_constant_eV_per_Å2": 5.2}], "principal_stiffnesses_against_moving_that_atom_alone_eV_per_Å2": {"P": [9.2, 11.8, 13.3], "O in the pure crystal": [12.5, 13.2, 13.2]}}, "PBEsol": {"mean_conductivity_at_300_K_W_per_m_K": {"pure": 44.0, "1e17 per cm³": 43.9, "1e18 per cm³": 43.5, "1e19 per cm³": 39.8, "1e20 per cm³": 26.1, "1e21 per cm³": 9.9}, "defects_per_cm3_that_lower_it_by": {"a tenth": 1.1e+19, "half": 1.7e+20}, "with_1e20_defects_per_cm3": {"fall_at_300_K_percent": 41, "added_thermal_resistivity_at_300_K_m_K_per_kW": 16, "conductivity_at_300_K_with_part_of_the_scattering_W_per_m_K": {"the change of mass alone": 43.5, "the change of the bonds alone": 26.7}, "other_conductivities_W_per_m_K": {"across c, at 300 K": {"pure": 42.8, "with_defects": 25.3}, "along c, at 300 K": {"pure": 46.3, "with_defects": 27.6}, "at 200 K": {"pure": 75.2, "with_defects": 36.1}, "at 400 K": {"pure": 30.4, "with_defects": 20.3}, "at 600 K": {"pure": 17.9, "with_defects": 13.7}, "with boundaries that limit free paths to 20 nm, at 300 K": {"pure": 10.4, "with_defects": 8.38}, "with boundaries that limit free paths to 100 nm, at 300 K": {"pure": 20.8, "with_defects": 14.3}, "with boundaries that limit free paths to 1000 nm, at 300 K": {"pure": 34.5, "with_defects": 20.6}}, "below_which_half_of_the_heat_is_carried_by_relaxation_times_at_300_K": {"frequency_THz": {"pure": 2.2}, "free_path_nm": {"pure": 110}}, "mean_scattering_rates_of_phonons_at_300_K_per_ns": {"1.5 THz": {"by_their_mass_alone": 0.047, "in_the_pure_crystal": 13}, "2 THz": {"by_their_mass_alone": 0.16, "in_the_pure_crystal": 22}, "3 THz": {"by_their_mass_alone": 1.1}, "4 THz": {"by_their_mass_alone": 0.77, "in_the_pure_crystal": 120}}}, "lowest_resonance": {"frequency_THz": 2.2}, "the_guest's_neighbours": [{"to": "3 Zn"}, {"to": "1 Zn", "distance_Å": 2.25, "stretching_constant_eV_per_Å2": 6.2}], "O's_neighbours_in_the_pure_crystal": [{"to": "4 Zn", "distance_Å": 1.97, "stretching_constant_eV_per_Å2": 5.6}], "principal_stiffnesses_against_moving_that_atom_alone_eV_per_Å2": {"P": [11.0, 12.6, 12.9], "O in the pure crystal": [12.1, 12.6, 12.6]}}}, "structure": {"host": {"cell_in_Å": {"r²SCAN": {"a": 3.241, "c": 5.22}, "HSE06": {"a": 3.255, "c": 5.244}, "PBEsol": {"a": 3.236, "c": 5.225}}, "sites_in_r²SCAN": [["Zn", "2b", 0.3333, 0.6667, -0.0003], ["O", "2b", 0.3333, 0.6667, 0.3793]], "starting_structure": "a measured one from the Crystallography Open Database"}, "the_guest's_place_in_r²SCAN_as_fractions_of_the_cell": [0.33, 0.665, 0.371], "nearby_atoms_in_r²SCAN_in_Å_from_the_guest_with_x_along_a_and_y_in_the_plane_of_a_and_b": [["P", 0.0, 0.0, 0.0], ["Zn", 0.06, 0.03, -2.24], ["Zn", 1.79, -1.12, 0.75], ["Zn", -0.07, 2.11, 0.75], ["Zn", -1.81, -1.06, 0.84], ["Zn", 0.01, 0.01, 3.22], ["O", -1.62, -0.94, -2.66], ["O", 3.28, -0.03, 0.05], ["O", -3.28, -0.01, 0.05], ["O", 1.62, 2.86, 0.04], ["O", -1.65, -2.85, 0.05], ["O", 1.67, -0.97, 2.72], ["O", 1.7, -0.97, -2.71], ["O", 0.0, 1.93, 2.72], ["O", 0.01, 1.95, -2.71], ["O", -1.69, 2.92, 0.02], ["O", 1.68, -2.93, 0.02], ["O", -1.67, -0.97, 2.79]]}, "notes": {"on all the methods": ["These values are for this defect alone, spread at random, with no clusters or precipitates. The higher concentrations may be far more than the crystal can dissolve.", "Scattering by the defect's spin, or by its hopping between equivalent distortions, is left out.", "Spin–orbit coupling is left out.", "In r²SCAN, the added resistivity at 1e20 per cm³ changes by 4% without the finest mesh of wavevectors, by relaxation times, and by 24% if the second neighbours' own force constants come from the strain alone. So the change in the bonds reaches far, and some of it probably lies beyond the atoms that were moved.", "The pure crystal's own force constants and scattering rates were calculated once beforehand, in 715 core-hours, which the runs below leave out."], "on PBEsol": ["Its highest filled level lies only 0.27 eV below the lowest empty one of that spin. The force constants are sensitive to that gap, and phonons may also scatter by exciting the electrons, which is left out."]}, "run_times": ["r²SCAN relaxation in VASP, 5 runs (72 to 192 atoms): 1,249 to 5,388 s each on 32 vCPUs (AMD EPYC, Intel Xeon).", "r²SCAN relaxation in VASP (72 atoms): 492 s on 16 vCPUs (Intel Xeon).", "r²SCAN force constants in VASP, 12 runs (72 atoms): 1,223 to 2,082 s each on 16 vCPUs (AMD EPYC, Intel Xeon).", "the change in the force constants, and the supercell's stability, 8 runs: 1 to 2 s each on 4 vCPUs (AMD EPYC, Intel Xeon).", "r²SCAN force constants in VASP, 4 runs (192 atoms): 5,123 to 12,825 s each on 32 vCPUs (AMD EPYC, Intel Xeon).", "the change in the force constants, matched between the supercells, 3 runs: 1 to 2 s each on 4 vCPUs (Intel Xeon).", "the T-matrix, and the Boltzmann equation in phono3py, 3 runs: 183 to 287 s each on 16 vCPUs (AMD EPYC, Intel Xeon).", "the scattering's phase shifts, for any resonances, 3 runs: 53 to 71 s each on 16 vCPUs (AMD EPYC, Intel Xeon).", "HSE06 relaxation in VASP, 2 runs (72 atoms): 915 to 2,008 s each on 32 vCPUs (AMD EPYC, Intel Xeon).", "HSE06 single point, with the orbitals' phases, in VASP (72 atoms): 868 s on 32 vCPUs (AMD EPYC).", "HSE06 force constants in VASP, 4 runs (72 atoms): 3,598 to 4,619 s each on 32 vCPUs (AMD EPYC, Intel Xeon).", "PBEsol relaxation in VASP (72 atoms): 748 s on 16 vCPUs (AMD EPYC).", "PBEsol force constants in VASP (72 atoms): 2,670 s on 16 vCPUs (AMD EPYC)."]}